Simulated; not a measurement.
{"formula": "Rb2MoBr5Cl", "space_group": "Fmm2", "property": "band gap", "method": {"name": "HSE06, without phonons or spin–orbit coupling", "program": "dft", "known_error": "In our one test on a magnet of a 4d or 5d metal HSE06's gap was about 2 eV wider than the measured one, and in 44 magnetic insulators of 3d metals it missed by 0.7 eV on average."}, "notes": ["Whether the gap is direct is judged in the zone of the magnetic cell, which is twice as large as the crystal's primitive cell and folds its bands.", "An atomic sphere holds only a third to three quarters of a 4d or 5d ion's spin.", "The remaining notes are on the crystal's structure and ground state.", "r²SCAN+U+rVV10 can choose the wrong magnetic order, or give one to a crystal that really has none.", "With a U, an order of the d orbitals can distort a crystal far more than it really does."], "caution": "The crystal's structure or ground state is in some doubt; see the notes after the results.", "values": {"band_gap_eV": 1.29, "gap_type": "direct", "least_direct_gap_eV": 1.29, "sizes_of_the_largest_moments_within_atomic_spheres_μB": {"Mo": 1.39}}, "structure": {"cell": {"a": 10.245, "b": 10.818, "c": 10.106}, "sites": [["Rb", "8b", 0.25, 0.25, 0], ["Mo", "4a", 0, 0, 0.2481], ["Br", "4a", 0, 0, 0.4989], ["Br", "8c", 0, 0.2396, 0.2492], ["Br", "8d", 0.2479, 0, 0.2517], ["Cl", "4a", 0, 0, 0.0131]], "relaxed_in": "r²SCAN+U+rVV10 (U = 2.7 eV on Mo)", "starting_structure": "a calculated one from the Alexandria database"}, "ground_state": {"method": "r²SCAN+U+rVV10", "program": "dft", "energy_above_hull_meV_per_atom": 3, "band_gap_eV": 0.93, "magnetic_order": "antiferromagnetic"}, "notes_on_the_results": {"notes": ["The remaining notes are on the crystal's structure and ground state.", "The crystal's relaxation began in space group I4mm with 9 atoms in the primitive cell, and didn't keep that symmetry.", "The gap in r²SCAN+U+rVV10 may be too narrow, but a U on Mo or W can also open a gap in a crystal that is really a metal."]}, "run_times": {"this_property": ["HSE06 single point with band energies (18 atoms, 16 k-points, bands at 4 k-points, spin-polarised): 84 s on 16 vCPUs (AMD EPYC).", "HSE06 single point with band energies (18 atoms, 16 k-points, bands at 4 k-points, spin-polarised): 36 s on 32 vCPUs (AMD EPYC).", "PBEsol+U single point, 2 runs (18 atoms, 4 k-points, spin-polarised): 7 to 15 s each on 4 vCPUs (AMD EPYC).", "PBEsol+U search for the lowest filling of the orbitals (18 atoms, 4 k-points, spin-polarised, light settings): 2.8 min on 4 vCPUs (AMD EPYC).", "Together these used 54 vCPU-minutes."]}}